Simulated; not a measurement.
{"reaction": "Li(hfac) → Li + hfac", "what": "Loss of hfac from (hexafluoroacetylacetonato)lithium as a radical, in the gas", "ligands": {"hfac": "hexafluoroacetylacetonato"}, "about": "Each species is calculated as one uncharged molecule in vacuum, in its lowest form found, whatever its form in a real solid, liquid or vapour. Molecules are chosen to fill series, and some have never been made.", "series": ["Loss of hfac from M(hfac) as a radical, in the gas", "Loss of X from LiX as a radical, in the gas"], "method": {"program": "The DFT code, in Gaussian basis sets, with all electrons and scalar relativity (X2C).", "structures": "Shapes, conformers and spins were searched with the learned potential OrbMol-v2. The lowest few of each spin were then relaxed in PBE0-D3(BJ), which also gave the harmonic vibrations. That used x2c-TZVPPall on C and H, and the energies' basis on other atoms.", "energies": "Single points on those structures, each with a search for lower electronic states, in x2c-TZVPPall (quadruple zeta from K on) with added diffuse functions, and with no counterpoise correction. Open shells are unrestricted, and so is a singlet where that lowers it. Each species has the spin that is lowest in ωB97M-V, which is the main method. ωB97M(2) is a double hybrid.", "CCSD(T)": "On restricted Hartree–Fock orbitals, in x2c-TZVPPall, plus MP2's change on going to x2c-QZVPPall with added diffuse functions. Hf to Hg instead have cc-pwCVTZ-PP and cc-pwCVQZ-PP, with core potentials. The valence is correlated, with any shells just under it, and the rest is frozen. It isn't extrapolated to a complete basis.", "thermal_terms": "An ideal gas at 1 bar, of rigid rotors with PBE0-D3(BJ)'s unscaled harmonic vibrations. The entropy of modes under about 100 cm⁻¹ is damped by Grimme's formula. Only one conformer counts, so entropies and free energies of floppy molecules are rough. All the methods share these terms, and the spin–orbit shift.", "charges_and_bond_orders": "Intrinsic charges and spin populations come from the DFT code's own form of intrinsic atomic orbitals, and bond orders are Wiberg–Mayer indices in similar orbitals.", "spin_orbit_coupling": "Only degenerate radicals' first-order lowering is counted, from their PBE0 orbitals, or for a free atom from the DFT code's built-in PBE atom."}, "check_against_measurements": "This reaction counts as unchecked, as the check had too few cases like it. On 36 measured main-group bond enthalpies (nearly all to H, halogens or alkyls, and none of them to Ga or In), ωB97M-V is off by a mean of 10 kJ/mol (3.1%), and passes the marks that were set beforehand.", "check_of_the_search": "Of 139 random reactions that were searched again, with 2.5 times the effort and other random starts, 0 of 263 species and 2 of 32 saddles came out over 4 kJ/mol lower. The largest fall in a barrier was 41 kJ/mol (13%). The reaction enthalpies moved by a mean of 0.1 kJ/mol (0.04%). That leaves out 1 whose repeat hadn't ended.", "products_less_reactants": {"enthalpy_at_298_K_kJ_per_mol": {"ωB97M-V": 534.3, "PBE0-D3(BJ)": 518.5, "r²SCAN-D4": 522.4, "ωB97M(2)": 526.5, "CCSD(T)": 529.7}, "agreement": "The 5 values agree on its sign. They span 16 kJ/mol, or 3% of ωB97M-V's.", "its_parts_kJ_per_mol": {"ωB97M-V electronic energy": 542.2, "spin–orbit shift": 0.0, "PBE0-D3(BJ) zero-point energy": -12.9, "heating to 298 K": 5.0}, "PBE0-D3(BJ)_entropy_at_298_K_J_per_mol_K": 144, "ωB97M-V_Gibbs_energy_at_1_bar_kJ_per_mol": {"298 K": 491, "500 K": 462, "700 K": 433}, "D3(BJ)_dispersion's_part_of_PBE0's_value_kJ_per_mol": 2.8}, "the_broken_bond_in_PBE0-D3(BJ)": {"ligand": "hfac", "binds": "by 2 of its 2 possible donor atoms", "distances_Å": {"Li–O": [1.794, 1.794]}, "sum_of_those_bonds'_orders": 0.25, "ligand's_intrinsic_charge_e": -0.88, "ligand's_Bader_charge_e": -0.92, "electronic_energy_to_part_the_unrelaxed_fragments_kJ_per_mol": 553, "their_relaxation_afterwards_kJ_per_mol": {"the rest": 0, "the ligand": -28}}, "ceilings_on_the_rate": {"method": "A rough ceiling, as no path was searched: the equilibrium constant, times the rate at which the two products would rejoin if every collision of hard spheres 5 Å across did so, and at most kT/h. A barrier to rejoining, a change of spin or the need to line up makes the real rate lower, perhaps by powers of ten. It's the forward rate alone, in the high-pressure limit, so a small molecule at a reactor's pressure can be far slower, and a surface far faster. The rates aren't checked against measurements, and an error of 10 kJ/mol changes one 8-fold at 300 °C. The methods share their entropies, whose error can be tenfold too, and isn't in the spread.", "200 °C": {"log10_of_the_rate_per_s": {"ωB97M-V": -41.3, "PBE0-D3(BJ)": -39.5, "r²SCAN-D4": -40.0, "ωB97M(2)": -40.4, "CCSD(T)": -40.8}, "spread_across_methods_in_powers_of_ten": 1.7, "in_ωB97M-V": {"set_by": "the products' parting", "ΔH_kJ_per_mol": 535, "log10_of_the_prefactor_of_exp(−ΔH/RT)_per_s": 17.8}}, "300 °C": {"log10_of_the_rate_per_s": {"ωB97M-V": -31.0, "PBE0-D3(BJ)": -29.6, "r²SCAN-D4": -29.9, "ωB97M(2)": -30.3, "CCSD(T)": -30.6}, "spread_across_methods_in_powers_of_ten": 1.4, "in_ωB97M-V": {"set_by": "the products' parting", "ΔH_kJ_per_mol": 536, "log10_of_the_prefactor_of_exp(−ΔH/RT)_per_s": 17.8}}, "400 °C": {"log10_of_the_rate_per_s": {"ωB97M-V": -23.8, "PBE0-D3(BJ)": -22.6, "r²SCAN-D4": -22.9, "ωB97M(2)": -23.2, "CCSD(T)": -23.4}, "spread_across_methods_in_powers_of_ten": 1.2, "in_ωB97M-V": {"set_by": "the products' parting", "ΔH_kJ_per_mol": 536, "log10_of_the_prefactor_of_exp(−ΔH/RT)_per_s": 17.8}}}, "species": [{"species": "Li(hfac)", "name": "(hexafluoroacetylacetonato)lithium", "formula": "C5HF6LiO2", "spin": "singlet", "starts_relaxed": {"by the learned potential": 24, "by DFT, until clearly higher": 2}, "in_PBE0-D3(BJ)": {"bonds_to_the_centre": [{"ligand": "hfac", "count": 1, "binds": "by 2 of its 2 possible donor atoms", "distances_Å": {"Li–O": [1.794, 1.794]}, "sum_of_those_bonds'_orders": 0.25, "ligand's_intrinsic_charge_e": -0.88}], "angles_degrees": {"O–Li–O": [103]}, "centre's_charge_e": {"intrinsic": 0.88, "Bader": 0.92}, "dipole_moment_D": 4.07, "highest_filled_level_eV": -7.5, "orbital_gap_eV": 5.2, "zero_point_energy_kJ_per_mol": 179.9, "entropy_at_298_K_J_per_mol_K": 455, "strongest_harmonic_infrared_bands_[cm⁻¹,km/mol]": [[1191, 523], [1234, 474], [1280, 472], [1564, 405], [1588, 356]], "atoms_Å": "Li 0.000 0.000 0.000; F 0.069 -2.477 3.727; C 1.147 -1.729 3.482; F 2.223 -2.444 3.817; F 1.100 -0.665 4.287; C 1.152 -1.278 2.010; O 0.153 -0.605 1.682; C 2.235 -1.650 1.210; C 2.312 -1.280 -0.135; C 3.540 -1.734 -0.945; F 3.154 -2.482 -1.981; F 4.189 -0.671 -1.425; F 4.408 -2.450 -0.228; O 1.490 -0.608 -0.792; H 3.029 -2.237 1.640"}}, {"species": "Li", "name": "lithium atom", "formula": "Li", "spin": "doublet", "⟨S²⟩_in_ωB97M-V": 0.75, "in_PBE0-D3(BJ)": {"centre's_intrinsic_spin_population": 1.0, "dipole_moment_D": 0.0, "highest_filled_level_eV": -3.81, "orbital_gap_eV": 3.04, "zero_point_energy_kJ_per_mol": 0.0, "entropy_at_298_K_J_per_mol_K": 139, "atoms_Å": "Li 0.000 0.000 0.000"}}, {"species": "hfac", "name": "the neutral radical of the hexafluoroacetylacetonato ligand", "formula": "C5HF6O2", "smiles": "[O]C(=CC(=O)C(F)(F)F)C(F)(F)F", "spin": "doublet", "⟨S²⟩_in_ωB97M-V": 0.775}], "run_times": ["search over shapes, conformers and spins, with the learned potential OrbMol-v2, 2 runs (14 to 15 atoms): 35 to 67 s each on 4 vCPUs (AMD EPYC).", "PBE0-D3(BJ) relaxations and vibrations, in the DFT code, 2 runs (14 to 15 atoms): 222 to 361 s each on 8 vCPUs (AMD EPYC, Intel Xeon).", "single points in four functionals, with PBE0's charges and bond orders, in the DFT code, 2 runs (14 to 15 atoms): 73 to 136 s each on 8 vCPUs (AMD EPYC).", "PBE0-D3(BJ) relaxations and vibrations, in the DFT code (1 atoms): 8 s on 4 vCPUs (AMD EPYC).", "single points in four functionals, with PBE0's charges and bond orders, in the DFT code (1 atoms): 13 s on 4 vCPUs (AMD EPYC).", "CCSD(T) in a triple-zeta basis, and MP2 in a quadruple-zeta one, in the DFT code (15 atoms): 990 s on 16 vCPUs (AMD EPYC).", "CCSD(T) in a triple-zeta basis, and MP2 in a quadruple-zeta one, in the DFT code (1 atoms): 5 s on 4 vCPUs (AMD EPYC).", "CCSD(T) in a triple-zeta basis, and MP2 in a quadruple-zeta one, in the DFT code (14 atoms): 47 s on one H100.", "PBE0-D3(BJ) single points of the two unrelaxed fragments, in the DFT code (14 atoms): 33 s on 4 vCPUs (AMD EPYC)."]}